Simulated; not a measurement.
{"formula": "Al2TiCl8", "space_group": "C2/c", "property": "band gap and magnetic moments under pressure", "method": {"name": "r²SCAN+U+rVV10 (U = 1.4 eV on Ti), from cells of slightly less and more volume with the shape and atoms relaxed, at 0 K", "program": "dft", "known_error": "In our tests of r²SCAN on nine mostly stiff crystals without moments, the gap's dE/d ln V was on average 1.0 eV from the measured one and its dE/dP 7 meV per GPa, though a soft crystal's error per GPa can be many times that, and those tests say nothing of a magnet's slopes."}, "notes": ["Its molecules, chains or layers are only weakly bound to one another, so the modulus, and any slope per GPa, is rough.", "The remaining notes are on the crystal's structure and ground state.", "In our tests on five chlorides and bromides, the gap in r²SCAN with a U was up to 1.5 eV too narrow.", "r²SCAN+U+rVV10 can choose the wrong magnetic order, or give one to a crystal that really has none."], "caution": "Some of these results are doubtful; see the notes after them.", "values": {"gap_slope_with_pressure_meV_per_GPa": -61.2, "gap_slope_with_log_volume_eV": 0.71, "least_direct_gap_slope_with_log_volume_eV": 0.49, "log_moment_slope_with_log_volume": 0.0, "hydrostatic_bulk_modulus_GPa": 11.6}, "structure": {"cell": {"a": 17.004, "b": 7.495, "c": 11.8, "beta": 131.48}, "sites": [["Al", "8f", 0.0924, 0.2427, 0.0364], ["Ti", "4e", 0, 0.4875, 0.25], ["Cl", "8f", 0.0663, 0.2611, 0.6825], ["Cl", "8f", 0.0893, 0.2418, 0.2176], ["Cl", "8f", 0.1592, 0.4891, 0.0347], ["Cl", "8f", 0.1697, 0.0133, 0.0525]], "relaxed_in": "r²SCAN+U+rVV10 (U = 1.4 eV on Ti)", "starting_structure": "a measured one from the Crystallography Open Database"}, "ground_state": {"method": "r²SCAN+U+rVV10", "program": "dft", "energy_above_hull_meV_per_atom": 21, "band_gap_eV": 2.39, "magnetic_order": "antiferromagnetic"}, "notes_on_the_results": {"notes": ["With 2% less and more volume (steps of 0.02 in ln V), and the shape and atoms relaxed, in the same magnetic order, the pressure changes by +0.26 and −0.21 GPa, which is a bulk modulus of 11.6 GPa. Each 1% of volume changes a by 0.27%, b by 0.42% and c by 0.13%, and the angles too.", "The r²SCAN+U+rVV10 gap changes by −15 meV when squeezed and by +13 meV when stretched, so dE/d ln V is 0.71 eV and dE/dP is −61.2 meV per GPa.", "The least direct gap changes by −10 meV when squeezed and by +9 meV when stretched, so its dE/d ln V is 0.49 eV and its dE/dP is −42.3 meV per GPa.", "The integral of the spin density's size, which is 0.19 μB per atom, changes by 0.00% when squeezed and by 0.00% when stretched, so d ln m/d ln V is 0.00.", "A slope of under 1 eV in the volume is within the method's error, so even its sign is unsure."]}, "run_times": {"this_property": ["r²SCAN+U+rVV10 relaxation in a fixed cell, 9 runs (22 atoms, 75 k-points, spin-polarised): from 47 s (1 step) to 2.9 min (5 steps) on 16 vCPUs (AMD EPYC), summing to 15 min.", "r²SCAN+U+rVV10 single point with band energies, 3 runs (22 atoms, 75 k-points, spin-polarised): from 45 s (bands at 28 k-points) to 2.0 min (bands at 51 k-points) on 16 vCPUs, summing to 4.3 min.", "Together these used 5.1 vCPU-hours."]}}